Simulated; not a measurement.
{"formula": "La2YAu3", "space_group": "Cmmm", "property": "optical response and colour of a metal", "method": {"name": "r²SCAN", "program": "dft", "known_error": "In our tests on 21 metals, its reflectance near 633 nm missed the measured one by 4 percentage points in the median, but by 19 to 28 in copper, TiN and AuAl₂, and in an earlier test by 38 in VN."}, "notes": ["The spectrum is that of independent particles, without local fields or spin–orbit coupling. The free electrons' damping isn't calculated, but taken as 0.1 eV. The transitions between bands are smeared by 0.1 eV, and their lifetimes, which would smooth peaks and dips, are left out.", "A reflectance is a flat surface's at normal incidence, and the colour is that of its mirror reflection in daylight. They and ε are means over polarisations. The film is free-standing and has that mean ε, and the sunlight is AM1.5G. The sphere is far smaller than the wavelength, and a value for a range is a mean over photon energy.", "r²SCAN puts the filled d bands of Au too high, so any transitions from them begin too low, in a true metal by some tenths of an eV. r²SCAN misplaces the f levels of La, so the transitions from or to them are unreliable.", "The lowest plasmon is taken as the first energy at which ε₁ rises through zero with an ε₂ under 2, or under 5 if that zero is sharp. The strongest peak of energy loss can lie far higher. Over 8 eV ε₁ often grazes zero, so the plasmon can be many eV wide, and another zero could have counted. Its energy hasn't been tested against measurement."], "structure": {"cell": {"a": 5.135, "b": 15.968, "c": 3.728}, "sites": [["La", "4i", 0, 0.3309, 0], ["Y", "2a", 0, 0, 0], ["Au", "2c", 0.5, 0, 0.5], ["Au", "4j", 0, 0.1496, 0.5]], "relaxed_in": "r²SCAN", "starting_structure": "a calculated one from the Alexandria database"}, "values": {"unscreened_plasma_energy_of_free_electrons_eV": 4.52, "least_unscreened_plasma_energy_over_polarisations_eV": 4.02, "polarisation_of_plasmon_and_onset": "along c", "lowest_plasmon_eV": 11.85, "interband_onset_eV": null, "reflectance_percent": {"450 nm": 48, "550 nm": 57, "633 nm": 57, "650 nm": 57}, "permittivity_at_633_nm": {"ε1": -5.2, "ε2": 14}, "interband_ε2": {"0.5 eV": 76, "0.75 eV": 43, "1 eV": 33, "1.25 eV": 20, "1.5 eV": 14, "2 eV": 14, "3 eV": 4.6, "5 eV": 8.8}, "plasmonic_quality_−ε1/ε2_at_633_nm": 0.37, "colour_CIELAB": {"L*": 80, "a*": -6, "b*": 9, "C*": 10}, "sunlight_absorbed_by_an_opaque_piece_percent": 38, "daylight_through_a_10_nm_film_percent": 34, "width_of_hyperbolic_range_eV": 0.0, "absorption_of_a_small_sphere_in_water_um2_per_um3": {"400 to 700 nm": 32, "700 to 1350 nm": 6.5}, "mean_interband_ε2_from_800_to_2500_nm": 34}, "ground_state": {"method": "r²SCAN", "program": "dft", "energy_above_hull_meV_per_atom": 64, "magnetic_order": "none"}, "notes_on_the_results": {"notes": ["The free electrons' plasma energy is 4.52 eV (4.5 along a, 4.0 along b and 5.0 along c). The plasmon is given for light polarised along c, where the crystal conducts best. That polarisation's ε₁ first rises through zero at 3.10 eV, but with an ε₂ of 4.0 that is too damped to count as a plasmon. With such a loss a zero counts only if its width is under a fifth of its energy, and this one's width is 0.76 eV. The lowest zero that is sharp, or has little loss, is the plasmon at 11.85 eV.", "Up to 8 eV, the mean ε₂ of the transitions between bands has a local peak of 10 at 4.7 eV. For light polarised along c, the ε₂ of the transitions between bands is already over 1 at 0.3 eV, the lowest energy that is looked at, so no onset is given. A clear window, in which it stays under 1 just above the plasmon, is looked for only where the plasmon lies under 5 eV.", "Between 0.5 and 5 eV, a small sphere of it in water absorbs with its most prominent peak at 2.89 eV, where its cross-section for each volume is 54 μm² per μm³ and ε is −1.8 + 4.8i for the polarisation that absorbs most. The sphere's plasmon needs ε₁ near −3.5 and a small ε₂.", "From 5.43 eV to 5.52 eV, ε₁ is negative for one polarisation and positive for another, and that is the widest of several such stretches. But to count as hyperbolic it has to be larger in size than ε₂ in both, and no such range is 0.05 eV wide. Within that stretch it comes nearest at 5.49 eV, where ε is 0.23 + 6.8i along a, −0.24 + 6.2i along b and 0.29 + 6.7i along c."]}, "run_times": {"this_property": ["r²SCAN single point with independent-particle optics (6 atoms, 384 k-points, 192-point k-mesh for the optics, 120 bands, k·p interpolation between the k-points): 79 s on 4 vCPUs (Intel Xeon)."]}}